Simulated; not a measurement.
{"formula": "Au2SiS3", "space_group": "Cmc2_1", "property": "orbital make-up of the electronic states", "method": {"name": "r²SCAN+rVV10, with Löwdin's projections of the states", "program": "our DFT code", "known_error": "In our tests on 61 crystals, our DFT code and VASP agreed within 0.05 eV on a centre and 1 point on a share nine times in ten, but another choice of orbitals often changes a share by 10 to 60% of itself, and typically moves a centre by 0.1 eV, or by 0.3 for an early metal's d and 0.7 for a metal's p."}, "notes": ["Our DFT code projects the states on free atoms' orbitals, made orthogonal by Löwdin's method, and our own script averages over energy, so counts and shares are approximate.", "A shell's centre is the mean energy of the middle 80% of its filled states, over all its element's atoms, and its marks are the means around their 10% and 90% points. Its count includes its share of the bonds, so a formally empty shell has one too.", "Energies are from the valence-band top, and states are counted down to −12 eV, or −17 for Si 3p and S 3p. A shell may have gaps between its marks, so its centre is a mean and needn't be a level. Weight in a distant band can pull a mark far out, and the centre too.", "The shares of the highest filled and the lowest empty state are means over any states that are degenerate with them. Those within 0.3 eV can differ, since a flatter band nearby can outweigh that state.", "These states are calculated without spin–orbit coupling, which would split Au 5d.", "The remaining notes are on the crystal's structure and ground state.", "The gap in r²SCAN+rVV10 is typically 20 to 30% too narrow, by our tests.", "With spin–orbit coupling a gap in r²SCAN+rVV10 is usually too narrow, so it needn't be nearer the real one than the gap without."], "caution": "Some of these results are doubtful; see the notes after them.", "values": {"filled_shells": {"Au 5d": {"electrons_per_atom": 9.6, "centre_eV": -3.58, "lower_mark_eV": -5.7, "upper_mark_eV": -2.0}, "Si 3p": {"electrons_per_atom": 2.2, "centre_eV": null, "lower_mark_eV": null, "upper_mark_eV": -3.1}, "S 3p": {"electrons_per_atom": 4.6, "centre_eV": -4.12, "lower_mark_eV": -7.4, "upper_mark_eV": -1.6}}, "shares_within_0.3_eV_of_the_valence_band_top_percent": {"Au 5d": 45, "S 3p": 41, "Si 3p": 1, "the rest": 13}, "shares_within_0.3_eV_of_the_conduction_band_bottom_percent": {"S 3p": 28, "Si 3p": 9, "Au 5d": 5, "the rest": 58}, "shares_of_the_highest_filled_state_percent": {"Au 5d": 45, "S 3p": 43, "the rest": 11}, "shares_of_the_lowest_empty_state_percent": {"S 3p": 25, "Si 3p": 6, "Au 5d": 4, "the rest": 64}}, "structure": {"cell": {"a": 11.635, "b": 7.799, "c": 5.9}, "sites": [["Au", "8b", 0.1338, 0.0064, 0], ["Si", "4a", 0, 0.3621, 0.3359], ["S", "4a", 0, 0.3838, 0.7034], ["S", "8b", 0.1561, 0.2297, 0.2591]], "relaxed_in": "r²SCAN+rVV10", "starting_structure": "a calculated one from the Alexandria database"}, "ground_state": {"method": "r²SCAN+rVV10", "program": "our DFT code", "energy_above_hull_meV_per_atom": 67, "magnetic_order": "none"}, "notes_on_the_results": {"notes": ["Part of Si 3p lies far down, among the s bands, which pull its lower mark down to −14.4 eV, and can pull its centre too, which comes out at −7.95 eV, so neither is given as a value.", "The rest of the states lies in shells that aren't named, such as most elements' outer s, or in no orbital, as between the atoms. At the conduction-band bottom it is so large that the named shells are a poor description. Most metals' empty p shells aren't projected on, so their neighbours' counts and shares take in part of that weight.", "The remaining notes are on the crystal's structure and ground state.", "Another structure of this formula, one built by analogy with a form of Ag₂SiS₃, in space group Pnnm, lies 7 meV per atom below the crystal."]}, "run_times": {"this_property": ["Our DFT code, r²SCAN+rVV10 single point with density of states (12 atoms, 80 k-points, 810-point k-mesh for the density of states): 38 s on 16 vCPUs (AMD EPYC)."]}}